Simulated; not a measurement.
{"formula": "SiSe2", "space_group": "P2_1/c", "property": "point defect", "of": {"defect": "Al on Si's site", "site": ["Si", "4e", 0.1616, 0.1543, 0.2789]}, "method": {"name": "r²SCAN+rVV10 supercell at one k-point, searched from several starting structures in PBEsol, corrected for its size, and set against HSE06's band edges", "program": "VASP 6.6.1, with our DFT code for the band edges and the permittivity, and pydefect 0.10.1 for the correction", "known_error": "Twenty-four acceptors' levels were 0.26 eV from measured ones on average, and mostly too deep, and localised holes were up to 0.8 eV too deep; formation energies were 0.5 eV off for Schottky and Frenkel pairs, nearly all in halides, and a like calculation of neutral oxygen vacancies was 0.8 eV off."}, "notes": ["The remaining notes are on the crystal's structure and ground state.", "A crystal with this formula and space group has been made, but this one began from another, predicted structure, and needn't have the same arrangement of atoms.", "The gap in r²SCAN+rVV10 is typically 20 to 30% too narrow, by our tests."], "caution": "Some of these results are doubtful; see the notes after them.", "values": {"host_band_gap_eV": 3.09, "stable_charges": [0, -1], "further_charges_may_be_stable": true, "transition_levels": [{"charges": "0/-1", "above_valence_band_eV": 0.84, "below_conduction_band_eV": 2.25, "kind": "hole localised at the defect"}], "formation_energy_with_fermi_level_at_valence_band_top_eV": {"+1": 1.34, "0": 0.69, "-1": 1.53}, "formation_energy_with_fermi_level_in_mid_gap_eV": -0.01, "growth_for_these_energies": {"favours_the_defect": "most", "chemical_potentials_from_elements_at_0_K_eV": {"Al": -2.48, "Si": -1.5}, "in_equilibrium_with": ["elemental Se", "solid Al₂Se₃ from the Materials Project"]}, "unpaired_electrons": {"0": 1, "-1": 0}}, "structure": {"cell": {"a": 6.877, "b": 16.45, "c": 11.982, "beta": 90.69}, "sites": [["Si", "4e", 0.1616, 0.1543, 0.2789], ["Si", "4e", 0.1658, 0.5034, 0.2927], ["Si", "4e", 0.3355, 0.1507, 0.7227], ["Si", "4e", 0.336, 0.693, 0.2247], ["Se", "4e", 0.0888, 0.6707, 0.0996], ["Se", "4e", 0.1617, 0.0274, 0.2011], ["Se", "4e", 0.161, 0.2467, 0.1384], ["Se", "4e", 0.2236, 0.1119, 0.8938], ["Se", "4e", 0.281, 0.0347, 0.6219], ["Se", "4e", 0.3324, 0.6092, 0.3757], ["Se", "4e", 0.3379, 0.676, 0.7879], ["Se", "4e", 0.4177, 0.171, 0.3986]], "relaxed_in": "r²SCAN+rVV10", "starting_structure": "a guess, made by putting other elements into another crystal's structure, and relaxing or resizing it with learned potentials"}, "ground_state": {"method": "r²SCAN+rVV10", "program": "our DFT code", "energy_above_hull_meV_per_atom": 0, "magnetic_order": "none"}, "notes_on_the_results": {"notes": ["Charges from +1 to −1 were calculated, in a supercell of 96 atoms whose images lie 13.7 Å apart. There, at one mean-value k-point, away from Γ, VASP relaxed ten defect structures with PBEsol, and then, with r²SCAN+rVV10, the best at each charge that the defect held. A relaxation stops, often at its first step in the second functional, once it is predicted to gain under 4 meV more in the first or 8 meV in the second, and that gain is counted. One that runs out of steps may have up to 50 meV left. The size correction (after Kumagai and Oba) uses a static permittivity of 4.4 to 8.0 by axis. Of three sites it is on the one that is lowest at a charge of −1, by 0.08 and 0.08 eV in PBEsol. Its other charges were started only there, and on another site its levels may differ. Of the four sites that Si has, only three were calculated.", "Aligned by the mean electrostatic potential, HSE06's valence-band top lies 0.32 eV below r²SCAN+rVV10's, and its conduction-band bottom 0.23 eV above r²SCAN+rVV10's, whose gap is 2.54 eV with the supercell's settings. Unless it is said below, a deep level stays put while those edges move, so its depth changes by that edge's shift.", "At the level (0/−1) the hole is localised on a single Se (one with 1 Al and 1 Si neighbours). Its energy is taken from the orbital that it empties, in the distorted cell with that orbital filled, since r²SCAN would spread it out, and moves with the valence-band top from r²SCAN to HSE06. In our tests holes that spread this far over their neighbours came out 0.2 to 0.3 eV too deep in a cell of the usual size. It isn't known whether the defect can turn positive, since no starting structure put a second hole into the first one's distortion.", "At a charge of −1, it has 4 Se at 2.37 Å, where Si had 4 Se at 2.28 Å. At a charge of 0 the defect has the localised hole. 44% of its orbital is on one Se, with 21% in all on two more Se nearby. The first Se's bond to Si, of 2.25 Å, lengthens by 0.05 Å, and its bond to Al, of 2.37 Å, lengthens by 0.04 Å.", "The following capture's numbers are only for information, and aren't settled, since the carrier is loosely trapped, and in GaN such a one's emission came out 0.8 eV too low. At a charge of 0 the defect can capture an electron from the conduction-band bottom, which frees 2.25 eV. The atoms then move, by 3.2 amu^½ Å in mass-weighted distance, and give 0.22 eV to phonons, so the emission peaks at 2.02 eV. Of that relaxation, 0.06 eV is the correction for the cell's size, mostly for the ions' polarisation beyond it. The motion and its forces are only those within the cell. By the forces that set off that motion, the phonons' mean energy is 38 meV, and so the Huang–Rhys factor is 5.9. That makes the band 0.22 eV wide at half its height in the cold, and 0.27 eV at 300 K. The two states' parabolas cross 4.6 eV up, which is the classical barrier to capture without light. Any error in HSE06's gap passes into these energies.", "With the Fermi level less than 1.55 eV below the conduction-band bottom its energy is below zero, so it would form until it had pushed the Fermi level back.", "At a charge of +1, where it isn't stable, the last carriers may be the band's own, which only so small a cell holds near the defect. Only the nearest neighbours are listed, so longer bonds may be left out. HSE06 often makes so wide a gap too narrow, by a few tenths of an eV or, in the widest, by over 2 eV, so levels may lie further from one edge or both than is given, and one just inside the true gap may be missed. The edges' error also passes into the formation energies of charged states, and of those with a shallow or localised carrier."]}, "run_times": {"this_property": ["Our DFT code, r²SCAN single point, 2 runs (48 atoms): 16 s (8 k-points) and 29 s (36 k-points) on 16 vCPUs (AMD EPYC).", "Our DFT code, r²SCAN single point with band energies, 3 runs (48 atoms): from 18 s (20 k-points, bands at 4 k-points) to 36 s (8 k-points, bands at 28 k-points) on 16 vCPUs (AMD EPYC), summing to 75 s.", "Our DFT code, HSE06 single point with band energies (48 atoms, 4 k-points, bands at 1 k-point): 6.7 min on 32 vCPUs (Intel Xeon).", "Our DFT code, r²SCAN DFPT Γ-point phonons, permittivity and Born charges with their ground state (48 atoms, 12 k-points, 24-point k-mesh for the density and further k-points of its own for the field's response): 7.5 min on 16 vCPUs (AMD EPYC).", "pydefect, finite-size charge corrections, 20 runs: 2 to 4 s each on 4 vCPUs, summing to 54 s.", "Its runs, timed or not, include those on the perfect crystal, and any on an element, but not those behind its hull of competing phases."]}}